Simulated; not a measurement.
{"formula": "CaPdPt3B", "space_group": "P6/mmm", "property": "orbital make-up of the electronic states", "method": {"name": "r²SCAN, with Löwdin's projections of the states", "program": "our DFT code", "known_error": "In our tests on 61 crystals, our DFT code and VASP agreed within 0.05 eV on a centre and 1 point on a share nine times in ten, but another choice of orbitals often changes a share by 10 to 60% of itself, and typically moves a centre by 0.1 eV, or by 0.3 for an early metal's d and 0.7 for a metal's p."}, "notes": ["Our DFT code projects the states on free atoms' orbitals, made orthogonal by Löwdin's method, and our own script averages over energy, so counts and shares are approximate.", "A shell's centre is the mean energy of the middle 80% of its filled states, over all its element's atoms, and its marks are the means around their 10% and 90% points. Its count includes its share of the bonds, so a formally empty shell has one too.", "Energies are from the Fermi level, and states are counted down to −12 eV, or −17 for B 2p. A shell may have gaps between its marks, so its centre is a mean and needn't be a level. Weight in a distant band can pull a mark far out, and the centre too.", "Densities of states are of both spins, and are converged to about 5%, except beside narrow peaks and in dips. Those at the Fermi level are averaged over about 0.1 eV, so beside a steep edge they take in its tail.", "The rest of the states lies in shells that aren't named, such as most elements' outer s, or in no orbital, as between the atoms. Most metals' empty p shells aren't projected on, so their neighbours' counts and shares take in part of that weight.", "The empty d shell of Ca is projected on for the shares, and not for the counts.", "The d shell of Ca is wide enough to take in part of the neighbours' states, so its weight at the Fermi level can be too high.", "These states are calculated without spin–orbit coupling, which would split Pt 5d."], "values": {"filled_shells": {"Pd 4d": {"electrons_per_atom": 9.5, "centre_eV": -2.26, "lower_mark_eV": -4.2, "upper_mark_eV": -0.8}, "Pt 5d": {"electrons_per_atom": 9.0, "centre_eV": -3.6, "lower_mark_eV": -6.2, "upper_mark_eV": -1.3}, "B 2p": {"electrons_per_atom": 2.5, "centre_eV": -5.4, "lower_mark_eV": -7.7, "upper_mark_eV": -1.3}}, "states_at_the_fermi_level_per_eV_per_atom": 0.4, "mean_states_per_eV_per_atom_in_ranges_from_the_fermi_level": {"−1.5 to 0 eV": 0.81, "−0.3 to 0 eV": 0.47, "0 to 0.3 eV": 0.32, "0 to 1.5 eV": 0.3}, "shares_at_the_fermi_level_percent": {"Pt 5d": 45, "Pd 4d": 19, "B 2p": 9, "Ca 3d": 6, "the rest": 22}, "states_at_the_fermi_level_per_eV_per_atom_of_its_element": {"Ca 3d": 0.15, "Pd 4d": 0.46, "Pt 5d": 0.36, "B 2p": 0.22}}, "structure": {"cell": {"a": 5.441, "c": 7.577}, "sites": [["Ca", "1a", 0, 0, 0], ["Ca", "1b", 0, 0, 0.5], ["Pd", "2c", "1/3", "2/3", 0], ["Pt", "6i", 0.5, 0, 0.3012], ["B", "2d", "1/3", "2/3", 0.5]], "relaxed_in": "r²SCAN", "starting_structure": "a calculated one from the Open Quantum Materials Database"}, "ground_state": {"method": "r²SCAN", "program": "our DFT code", "energy_above_hull_meV_per_atom": 0, "magnetic_order": "none"}, "notes_on_the_results": {"notes": ["Within 1.5 eV of the Fermi level the density of states, per eV and atom and averaged over about 0.1 eV, is highest (1.17) at −1.00 eV. Within 1.5 eV of the Fermi level it is lowest (0.23) at +0.55 eV."]}, "run_times": {"this_property": ["Our DFT code, r²SCAN single point with density of states, 2 runs (12 atoms, 320 k-points, 1,764-point k-mesh for the density of states): 14 to 15 s each on 16 vCPUs (AMD EPYC).", "Of these, the runs added for the analysis of the shells (methods run: r²SCAN) used 3.7 vCPU-minutes.", "Of these, the runs added for the analysis of the Fermi level (methods run: r²SCAN) used 4.0 vCPU-minutes.", "A calculation may also rest on runs that weren't added for it."]}}